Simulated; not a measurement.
{"formula": "YbZn2P2", "space_group": "P-3m1", "property": "relaxed structure and formation energy", "method": {"name": "r²SCAN", "program": "dft", "known_error": "On compounds other than oxides and halides in our tests, it missed measured formation enthalpies by 0.06 eV per atom and volumes by 1.6% on average."}, "notes": ["A learned potential took the relaxation's first steps, and DFT finished it. No distortion of lower symmetry was looked for, except any that an order of spins or orbitals brings, so the crystal may be unstable against one.", "The hull is built from a list of measured and predicted phases of these elements, in the same method. Most of those were relaxed by a learned potential and then loosely by DFT, which in a few left the potential's cell as it was.", "The formation energy is relative to fcc Yb, hcp Zn and black P (measured enthalpies usually start from red P or else from white P, which lies higher).", "Our list of phases has no other structure of this formula, so none was compared.", "r²SCAN binds trivalent Yb too weakly, by about 0.6 eV for each Yb atom beyond its usual error, and divalent YbCl₂ by 0.4, in our tests against measurement."], "caution": "Some of these results are doubtful; see the notes after them.", "values": {"formation_energy_eV_per_atom": -0.864, "energy_above_hull_meV_per_atom": 0, "cohesive_energy_eV_per_atom": 3.21, "band_gap_eV": 0.0, "states_at_fermi_level_per_eV_per_atom": 0.15, "unenhanced_sommerfeld_coefficient_mJ_per_K2_per_mol_of_atoms": 0.36, "density_g_per_cm3": 6.59, "volume_Å3_per_atom": 18.43, "magnetic_order": "none", "formation_energy_with_spin_orbit_eV_per_atom": -0.858, "band_gap_with_spin_orbit_eV": 0.0, "states_at_fermi_level_with_spin_orbit_per_eV_per_atom": null, "dimensions_of_bonding": 3, "is_polar": false, "nearest_neighbours_Å": {"Zn–P": 2.42, "Yb–P": 2.88}, "neighbours": {"Yb": "6 P at 2.88 Å and 6 Zn at 3.34 Å [YbP₆ octahedron]", "Zn": "4 P (3 at 2.42 and 1 at 2.51 Å), 3 Zn at 2.94 Å and 3 Yb at 3.34 Å [ZnP₄ tetrahedron]", "P": "4 Zn (3 at 2.42 and 1 at 2.51 Å) and 3 Yb at 2.88 Å"}, "lowest_mixture_of_other_formulas": [{"formula": "YbZn3P3", "space_group": "P6_3/mmc", "share_of_atoms": 0.506, "formation_energy_eV_per_atom": -0.674, "structure_is_by_analogy": true}, {"formula": "Yb2Zn2P3", "space_group": "C2/m", "share_of_atoms": 0.428, "formation_energy_eV_per_atom": -1.004, "structure_is_by_analogy": true}, {"formula": "YbZn11", "space_group": "I4_1/amd", "share_of_atoms": 0.067, "formation_energy_eV_per_atom": -0.216, "structure_is_from": "the Materials Project"}], "energy_above_that_mixture_meV_per_atom": -80}, "measured": ["Measured at an unlisted temperature: a = 4.035 Å and c = 6.744 Å (Zeitschrift für Kristallographie 149, 211, 1979; COD 8103564). The relaxed volume is 3.1% smaller. In the measured cell, the relaxed fractional coordinates put every atom within 0.02 Å of its measured place.", "Measured: volume 19.02 Å³/atom (diffraction)."], "structure": {"cell": {"a": 4.01, "c": 6.617}, "sites": [["Yb", "1a", 0, 0, 0], ["Zn", "2d", "1/3", "2/3", 0.363], ["P", "2d", "1/3", "2/3", 0.7422]], "relaxed_in": "r²SCAN", "before_relaxation": {"source": "a measured one from the Crystallography Open Database", "space_group": "P-3m1", "cell": {"a": 4.035, "c": 6.744}, "sites": [["Yb", "1a", 0, 0, 0], ["Zn", "2d", "1/3", "2/3", 0.366], ["P", "2d", "1/3", "2/3", 0.7411]]}}, "notes_on_the_results": {"notes": ["The values with spin–orbit coupling rest on a further run, with no atom moved. All the others leave it out. The states vary steeply with energy near the Fermi level, so their average can be far from the density at that level itself.", "The states at the Fermi level are averaged over about 0.1 eV. Its bands overlap so little that this average may be what gives it most of them, so they and the Sommerfeld coefficient are only rough.", "Through its 6 P, Yb shares edges with 6 Yb and 6 Zn, and corners with 12 Zn. Through its 4 P, Zn shares edges with 3 Yb and 3 Zn, and corners with 6 Yb and 6 Zn (Zn–P–Zn 112°).", "The relaxed crystal is itself among the listed phases, one from the Materials Project, and the Materials Project or the COD lists a sample in its space group.", "No lower state came from starting with parallel spins.", "It has no gap, as the valence and conduction bands overlap, by at least 0.18 eV. r²SCAN puts ytterbium's filled 4f states too high, which often closes a gap. In that functional the crystal's electrons nearly fill whole bands, so the real one may well be a semiconductor.", "With spin–orbit coupling it has no gap, as the valence and conduction bands overlap by at least 0.19 eV. Without it there is none, as they overlap by at least 0.18 eV. The two overlaps come from different k-points, so a change in them needn't all be the coupling's."]}, "run_times": {"relaxation_and_ground_state": ["r²SCAN single point, 5 runs (5 atoms): from 6 s (450 k-points, light settings) to 26 s (450 k-points, spin-polarised, light settings) on 4 vCPUs (AMD EPYC), summing to 78 s.", "r²SCAN relaxation (5 atoms, 450 k-points, 6 steps): 42 s on 4 vCPUs (AMD EPYC).", "r²SCAN single point with band energies, 3 runs (5 atoms, 576 k-points): from 9 s (bands at 15 k-points) to 18 s (bands at 274 k-points) on 4 vCPUs (AMD EPYC), summing to 37 s.", "r²SCAN single point with band energies (5 atoms, 576 k-points, bands at 975 k-points): 10 s on 16 vCPUs (AMD EPYC).", "r²SCAN single point with density of states (5 atoms, 243 k-points, 1,944-point k-mesh for the density of states): 11 s on 4 vCPUs (AMD EPYC).", "r²SCAN+SOC single point with density of states (5 atoms, 243 k-points, 1,944-point k-mesh for the density of states): 23 s on 16 vCPUs (AMD EPYC).", "r²SCAN+SOC single point with band energies (5 atoms, 243 k-points, bands at 10 k-points): 26 s on 4 vCPUs (AMD EPYC).", "Together these used 22 vCPU-minutes."]}}